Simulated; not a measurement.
{"formula": "CuIn0.233Rh0.767O2", "space_group": "R-3m", "property": "random alloy", "of": {"alloy": "CuIn1-xRhxO2", "x": 0.767}, "method": {"name": "r²SCAN on a special quasirandom cell of 120 atoms, at 0 K and without the entropy of mixing; the gap is HSE06's without spin–orbit coupling, self-consistent on one k-point, plus what a dense mesh adds in the end members, and with degenerate band edges averaged", "program": "The DFT code, and icet 4.0 for the arrangement", "known_error": "In our tests on 13 compounds of Ru, Rh or Os without moments, to which it gave under 2.3 eV, HSE06's gap was always wider than the measured one, by 0.35 eV on average; in 15 alloys, mostly of tetrahedral semiconductors, its bowing was 0.2 eV off on average."}, "notes": ["The distances are means over each shared site's 6 nearest atoms.", "The formation energy is relative to fcc Cu, fcc Rh, tetragonal In and O₂ molecules.", "r²SCAN binds monovalent Cu in oxides too weakly against divalent Cu and the metal, by about 0.1 eV for each Cu atom in our test against measurement. So it makes Cu₂O unstable against CuO and Cu, though the real one is stable.", "Coordinates of k are in the reciprocal axes of the conventional cell."], "values": {"band_gap_eV": 2.47, "band_gap_with_spin_orbit_eV": 2.47, "gap_type": "indirect", "valence_top_at": "near k = (0.28, 0.37, 0.87)", "conduction_bottom_at": "near k = (0, 0.32, 0.95)", "bowing_at_this_x_eV": 2.02, "end_members_gaps_in_this_structure_eV": {"CuInO2": 1.69, "CuRhO2": 2.25}, "mixing_energy_meV_per_atom": 3.5, "interaction_parameter_eV_per_shared_site": 0.078, "formation_energy_eV_per_atom": -0.921, "density_g_per_cm3": 6.89, "volume_Å3_per_atom": 12.13, "volume_above_vegards_law_percent": -0.1, "mean_nearest_neighbour_distances_Å": {"In–O": 2.16, "Rh–O": 2.06}}, "structure": {"cell": {"a": 3.136, "c": 17.085}, "sites": [["Cu", "3a", 0, 0, 0], [{"In": 0.233, "Rh": 0.767}, "3b", 0, 0, 0.5], ["O", "6c", 0, 0, 0.1068]], "relaxed_in": "r²SCAN", "starting_structure": "one between the relaxed CuInO2 and CuRhO2, both begun in the structure of CuInO2, which is a measured one from the Crystallography Open Database"}, "ground_state": {"method": "r²SCAN", "program": "dft", "energy_above_hull_meV_per_atom": 8}, "notes_on_the_results": {"notes": ["The bowing is of the gap from near k = (0.28, 0.37, 0.87) to near k = (0, 0.32, 0.95), which is 4.72 eV in CuInO2 and 2.25 in CuRhO2.", "Among measured and predicted phases the hull is of CuRhO2 (R-3m), In2O3 (Ia-3), CuO (C2/c) and Cu, and lies 5 meV per atom below the end members in this structure, from which the mixing energy is taken.", "The structure is the supercell's average, in CuInO2's symmetry, and the atoms lie up to 0.24 Å from its sites. A learned potential took the relaxation's first steps, and DFT finished it."]}, "run_times": {"this_property": ["r²SCAN single point, 4 runs: from 3 s (4 atoms, 256 k-points, light settings) to 5 s (8 atoms, 128 k-points, spin-polarised, light settings) on 4 vCPUs, summing to 16 s.", "r²SCAN relaxation (4 atoms, 432 k-points, 5 steps): 4 s on 4 vCPUs (AMD EPYC 9R45).", "r²SCAN single point with band energies, 2 runs (4 atoms, 500 k-points): 6 s (bands at 27 k-points) and 9 s (bands at 214 k-points) on 4 vCPUs (Intel Xeon).", "The learned potential PET-MAD, first guess at the structure, which DFT may not use (4 atoms): 11 s on 4 vCPUs (Intel Xeon).", "r²SCAN single point, 8 runs: from 4 s (4 atoms, 200 k-points, light settings) to 9 s (4 atoms, 240 k-points) on 4 vCPUs (AMD EPYC), summing to 53 s.", "r²SCAN relaxation, 3 runs (4 atoms): from 5 s (256 k-points, 2 steps) to 7 s (196 k-points, 6 steps) on 4 vCPUs (AMD EPYC), summing to 18 s.", "r²SCAN relaxation (120 atoms, 2×2×2 k-mesh, 4 steps): 1.7 min on 16 vCPUs (AMD EPYC).", "r²SCAN single point with band energies, 5 runs (4 atoms): from 5 s (256 k-points, bands at 24 k-points) to 7 s (256 k-points, bands at 152 k-points) on 4 vCPUs (AMD EPYC), summing to 29 s.", "r²SCAN single point with band energies (120 atoms, 1 k-point, bands at 12 k-points): 77 s on 16 vCPUs (AMD EPYC).", "The learned potential PET-MAD, relaxations of the shaken end members, with the choice of their supercell (120 atoms): 42 s on 4 vCPUs (Intel Xeon).", "HSE06 single point with band energies, 4 runs (4 atoms, bands at 5 k-points): from 9 s (30 k-points) to 14 s (432 k-points) on 16 vCPUs (AMD EPYC), summing to 45 s.", "icet and the learned potential PET-MAD, search for a special quasirandom structure, and its relaxation to start DFT from (120 atoms): 58 s on 4 vCPUs (Intel Xeon).", "r²SCAN+SOC single point with band energies, 2 runs (4 atoms, 30 k-points, bands at 5 k-points): 8 to 9 s each on 4 vCPUs (AMD EPYC).", "HSE06 single point with unfolded bands (120 atoms, 1 k-point, bands at 3 k-points): 58 min on 16 vCPUs (AMD EPYC).", "Together these used 17 vCPU-hours.", "Its runs, timed or not, include those on its pure end members."]}}